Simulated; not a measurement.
{"formula": "Cs2CdGe3Se8", "space_group": "P2_12_12_1", "property": "the band gap in LAK, TASK, mTASK or HLE17, semilocal stand-ins for a hybrid", "method": {"name": "a meta-GGA made for gaps, starting from the crystal as relaxed in r²SCAN+rVV10", "program": "VASP 6.6.1", "settings": {"functional": "LAK"}, "run_in": "LAK", "in_general": "Each meta-GGA is self-consistent on the ground state's structure and magnetic order, without spin–orbit coupling. Against measured gaps, our mean signed errors for s–p semiconductors and for insulators over 4.5 eV were: TASK +0.1 and −0.5 eV, mTASK +0.4 and +0.5, LAK −0.2 and −2.4, HLE17 −0.3 and −1.7, and r²SCAN −0.6 and −2.5. All were low for oxides with empty d shells, and TASK averaged −0.7 in oxides and fluorides. VASP gives the levels, and our own scripts find the band edges. Any check in GPAW calls Libxc through a wrapper of our own for LAK and HLE17, and makes some of its PAW files afresh."}, "structure": {"cell": {"a": 7.716, "b": 12.597, "c": 17.847}, "sites": [["Cs", "4a", 0.2307, 0.1874, 0.3472], ["Cs", "4a", 0.2446, 0.1187, 0.9492], ["Cd", "4a", 0.0176, 0.0014, 0.6534], ["Ge", "4a", 0.0178, 0.5272, 0.3452], ["Ge", "4a", 0.2368, 0.5532, 0.675], ["Ge", "4a", 0.2412, 0.5633, 0.0167], ["Se", "4a", 0.0049, 0.9121, 0.2635], ["Se", "4a", 0.0005, 0.401, 0.4477], ["Se", "4a", 0.0065, 0.1279, 0.7717], ["Se", "4a", 0.0138, 0.1275, 0.5341], ["Se", "4a", 0.2177, 0.3687, 0.6408], ["Se", "4a", 0.2246, 0.1361, 0.1509], ["Se", "4a", 0.2317, 0.3785, 0.0496], ["Se", "4a", 0.2409, 0.365, 0.8414]], "relaxed_in": "r²SCAN+rVV10", "starting_structure": "a measured one from the Crystallography Open Database"}, "values": {"band_gap_in_LAK_in_eV": 2.07, "excess_of_the_least_direct_gap_over_the_band_gap_in_LAK_in_eV": 0.03}, "notes_on_the_results": {"notes": ["Band gap in LAK, by VASP, on the structure that r²SCAN+rVV10 gave: 2.07 eV, indirect, from a point near k = (0, 0.33, 0) to Γ. At their nearest, the two edges' k-points lie 0.17 Å⁻¹ apart. The least direct gap is 2.10 eV, at a point near k = (0, 0.22, 0). Here k is in the reciprocal axes of the conventional cell.", "Band gap in r²SCAN+rVV10 itself, by our DFT code in the ground state: 1.83 eV, indirect, from a point near k = (0, 0.31, 0) to Γ."]}, "run_times": {"this_calculation": ["VASP, LAK ground state and band-edge search (56 atoms, 8 k-points): 2.3 h on 60 vCPUs (Intel Xeon)."]}}